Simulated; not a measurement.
{"formula": "CaMg4Ga2", "space_group": "P4_2/mnm", "property": "optical response and colour of a metal", "method": {"name": "r²SCAN", "program": "dft", "known_error": "In our tests on 21 metals, its reflectance near 633 nm missed the measured one by 4 percentage points in the median, but by 19 to 28 in copper, TiN and AuAl₂, and in an earlier test by 38 in VN."}, "notes": ["The spectrum is that of independent particles, without local fields or spin–orbit coupling. The free electrons' damping isn't calculated, but taken as 0.1 eV. The transitions between bands are smeared by 0.1 eV, and their lifetimes, which would smooth peaks and dips, are left out.", "A reflectance is a flat surface's at normal incidence, and the colour is that of its mirror reflection in daylight. They and ε are means over polarisations. The film is free-standing and has that mean ε, and the sunlight is AM1.5G. The sphere is far smaller than the wavelength, and a value for a range is a mean over photon energy.", "The lowest plasmon is taken as the first energy at which ε₁ rises through zero with an ε₂ under 2, or under 5 if that zero is sharp. The strongest peak of energy loss can lie far higher. Over 8 eV ε₁ often grazes zero, so the plasmon can be many eV wide, and another zero could have counted. Its energy hasn't been tested against measurement."], "values": {"unscreened_plasma_energy_of_free_electrons_eV": 3.51, "least_unscreened_plasma_energy_over_polarisations_eV": 3.29, "polarisation_of_plasmon_and_onset": "along c", "lowest_plasmon_eV": 11.85, "interband_onset_eV": null, "reflectance_percent": {"450 nm": 67, "550 nm": 69, "633 nm": 67, "650 nm": 68}, "permittivity_at_633_nm": {"ε1": -12, "ε2": 24}, "interband_ε2": {"0.5 eV": 91, "0.75 eV": 70, "1 eV": 37, "1.25 eV": 41, "1.5 eV": 41, "2 eV": 24, "3 eV": 11, "5 eV": 3.2}, "plasmonic_quality_−ε1/ε2_at_633_nm": 0.48, "colour_CIELAB": {"L*": 86, "a*": -2, "b*": 1, "C*": 2}, "sunlight_absorbed_by_an_opaque_piece_percent": 31, "daylight_through_a_10_nm_film_percent": 18, "width_of_hyperbolic_range_eV": 0.0, "absorption_of_a_small_sphere_in_water_um2_per_um3": {"400 to 700 nm": 13, "700 to 1350 nm": 3.6}, "mean_interband_ε2_from_800_to_2500_nm": 53}, "structure": {"cell": {"a": 8.366, "c": 4.502}, "sites": [["Ca", "2a", 0, 0, 0], ["Mg", "8i", 0.1629, 0.5908, 0], ["Ga", "4f", 0.2795, 0.2795, 0]], "relaxed_in": "r²SCAN", "starting_structure": "a calculated one from the Alexandria database"}, "ground_state": {"method": "r²SCAN", "program": "dft", "energy_above_hull_meV_per_atom": 16, "magnetic_order": "none"}, "notes_on_the_results": {"notes": ["The free electrons' plasma energy is 3.51 eV (3.3 across c and 3.9 along c). The plasmon is given for light polarised along c, where the crystal conducts best. That polarisation's ε₁ first rises through zero at 1.08 eV, but with an ε₂ of 25 that is too damped to count as a plasmon. The lowest zero that is sharp, or has little loss, is the plasmon at 11.85 eV.", "For light polarised along c, the ε₂ of the transitions between bands is already over 1 at 0.3 eV, the lowest energy that is looked at, so no onset is given. A clear window, in which it stays under 1 just above the plasmon, is looked for only where the plasmon lies under 5 eV.", "The absorption of a small sphere of it in water has no strong, clear peak between 0.5 and 5 eV, but rises to 157 μm² per μm³ by 5 eV. The sphere's plasmon needs ε₁ near −3.5 and a small ε₂.", "From 1.09 eV to 1.53 eV, ε₁ is negative for one polarisation and positive for another. But to count as hyperbolic it has to be larger in size than ε₂ in both, and no such range is 0.05 eV wide. Within that stretch it comes nearest at 1.34 eV, where ε is −8.6 + 48i across c and 6.4 + 37i along c."]}, "run_times": {"this_property": ["r²SCAN single point with independent-particle optics (14 atoms, 180 k-points, 45-point k-mesh for the optics, 177 bands, k·p interpolation between the k-points): 2.6 min on 4 vCPUs (Intel Xeon)."]}}